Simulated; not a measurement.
{"formula": "C14H14N2NiO5S2", "space_group": "P-1", "property": "magnetic ordering temperature, exchange couplings and magnons", "method": {"name": "r²SCAN+rVV10 fit to collinear orders' energies, with a classical Monte Carlo", "program": "The DFT code and UppASD 6.0.2", "known_error": "On insulators in our tests, it came within a quarter of the measured ordering temperature for 8 of 17, and was mostly too high."}, "notes": ["These values belong to the calculated collinear order, which may well not be the real one, and another order would have others.", "The couplings are from the energies of collinear orders, with the relaxed crystal held. 18 runs were made, in cells of up to 152 atoms. The k-meshes have 6 to 12 points.", "The model leaves out anisotropy, which can hold a collinear order against a small gain.", "The Curie–Weiss temperature is much rougher than an ordering temperature, and can have the wrong sign where couplings compete.", "A coupling's neighbours are the number of such pairs that an atom of its first site has, on average.", "With the same couplings, quantum spins S would have mean-field and Curie–Weiss temperatures (S + 1)/S times as large as these classical ones.", "For Cr, Mn, Fe and Ni, r²SCAN's couplings are about 1.2 to 2.2 times too strong (judging by Alaei et al., arXiv:2504.15764). Classical spins order too low, which partly hides that in the temperature.", "The remaining notes are on the crystal's structure and ground state.", "Without a U, the gap in r²SCAN+rVV10 of a compound with moments on an open d shell can be several times too narrow.", "r²SCAN+rVV10 can choose the wrong magnetic order, or give one to a crystal that really has none."], "caution": "Some of these results are doubtful; see the notes after them.", "values": {"neel_temperature_K": null, "mean_field_temperature_K": null, "curie_weiss_temperature_K": -0.43, "model_keeps_the_order": false, "magnon_bandwidth_meV": null, "mean_spins_with_what_they_induce_μB": {"Ni": 2.0}, "chief_couplings": [{"pair": "Ni–Ni", "distance_Å": 4.92, "neighbours": 1, "spins": "opposed", "J_meV": -0.13}, {"pair": "Ni–Ni", "distance_Å": 6.61, "neighbours": 1, "spins": "opposed", "J_meV": -0.01}, {"pair": "Ni–Ni", "distance_Å": 8.39, "neighbours": 1, "spins": "opposed", "J_meV": -0.02}, {"pair": "Ni–Ni", "distance_Å": 8.71, "neighbours": 1, "spins": "opposed", "J_meV": 0.03}, {"pair": "Ni–Ni", "distance_Å": 8.77, "neighbours": 1, "spins": "opposed", "J_meV": 0.02}]}, "structure": {"cell": {"a": 8.06, "b": 10.137, "c": 10.72, "alpha": 67.05, "beta": 70.96, "gamma": 86.67}, "sites": [["N", "2i", 0.1166, 0.1223, 0.1663], ["N", "2i", 0.1347, 0.5484, 0.7286], ["H", "2i", 0.0817, 0.5086, 0.308], ["H", "2i", 0.0548, 0.3048, 0.6106], ["H", "2i", 0.12, 1.0008, 0.3714], ["H", "2i", 0.123, 0.2234, 0.9566], ["H", "2i", 0.1613, 0.0873, 0.6064], ["H", "2i", 0.1864, 0.521, 0.0343], ["H", "2i", 0.2649, 0.8018, 0.3146], ["H", "2i", 0.2615, 0.0331, 0.8806], ["H", "2i", 0.2687, 0.4241, 0.1533], ["H", "2i", 0.3478, 0.0677, 0.4773], ["H", "2i", 0.3697, 0.5856, 0.7548], ["H", "2i", 0.474, 0.9154, 0.8048], ["H", "2i", 0.4821, 0.2649, 0.1615], ["H", "2i", 0.5266, 0.409, 0.6728], ["Ni", "2i", 0.0068, 0.7111, 0.7828], ["C", "2i", 0.0528, 0.4691, 0.6876], ["C", "2i", 0.1309, 0.364, 0.641], ["C", "2i", 0.1558, 0.0047, 0.2634], ["C", "2i", 0.156, 0.1276, 0.0328], ["C", "2i", 0.2198, 0.256, 0.3936], ["C", "2i", 0.2359, 0.8928, 0.231], ["C", "2i", 0.2338, 0.0195, 0.991], ["C", "2i", 0.2597, 0.7758, 0.8356], ["C", "2i", 0.2784, 0.8989, 0.091], ["C", "2i", 0.2755, 0.1469, 0.5154], ["C", "2i", 0.3013, 0.5217, 0.7238], ["C", "2i", 0.3056, 0.3381, 0.6341], ["C", "2i", 0.3906, 0.4202, 0.6774], ["C", "2i", 0.4184, 0.8047, 0.87], ["O", "2i", 0.072, 0.221, 0.3923], ["O", "2i", 0.1357, 0.6835, 0.9314], ["O", "2i", 0.2161, 0.4226, 0.0822], ["O", "2i", 0.2577, 0.8384, 0.7098], ["O", "2i", 0.3206, 0.3645, 0.3041], ["S", "2i", 0.3878, 0.7578, 0.0561], ["S", "2i", 0.4257, 0.2145, 0.5727]], "relaxed_in": "r²SCAN+rVV10", "starting_structure": "a measured one from the Crystallography Open Database"}, "ground_state": {"method": "r²SCAN+rVV10", "program": "dft", "energy_above_hull_meV_per_atom": 205, "magnetic_order": "antiferromagnetic", "kind_of_order_is_decided_in_this_method": false}, "notes_on_the_results": {"notes": ["They are fitted to E = −Σ J e·e over pairs of unit vectors, so a positive J favours parallel spins. There are 7 couplings, out to 9.0 Å, which take in those of longer bonds. Of the couplings, 2 are too small to tell from none, and taken as none. The fit misses the energies by 0.01 meV per spin, where those energies span 0.20 meV per spin.", "All of one atom's couplings add up to: Ni +0.11 meV. In such a sum each counts as positive where it favours this order. In the model, parallel spins lie 0.11 meV per spin above this order, with the structure held.", "Cooled in UppASD, the model ends in another collinear order, 0.05 meV per spin below this order. That gain is 47.3% of the cooled state's energy. In that state the Ni–Ni pairs at 8.71 Å that are opposed in this order have a mean cosine of +1.00, and the Ni–Ni pairs at 8.77 Å that are opposed in this order have a mean cosine of +1.00.", "In a classical Monte Carlo (UppASD) the cooled state orders at 0.39 K, against 0.83 K in mean field. Since that state isn't the collinear order that was calculated, neither of its temperatures is given as a value. The order's stiffness depends on distant couplings, which stand in for all longer ones, so the Monte Carlo's figure is rough.", "The remaining notes are on the crystal's structure and ground state.", "The magnetic order is undecided, since the lowest states are too close to rank with confidence."]}, "run_times": {"this_property": ["r²SCAN+rVV10 single point, 18 runs (spin-polarised): from 18 s (76 atoms, 12 k-points) to 45 s (152 atoms, 8 k-points) on 16 vCPUs (AMD EPYC), summing to 9.7 min.", "UppASD, classical Heisenberg Monte Carlo temperature scan with the model's ground state (2 spins and 5 couplings per cell, supercells of some thousands of spins): 30 s on 16 vCPUs (AMD EPYC).", "Together these used 2.7 vCPU-hours."]}}